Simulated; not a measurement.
{"formula": "Bi2(SeO3)2(SeO4)", "space_group": "C2/c", "property": "thermal expansion", "method": {"name": "the quasi-harmonic approximation to first order (Grüneisen's relation), by finite displacements in r²SCAN", "program": "The DFT code for the forces and stresses, with our own scripts for the phonons and their sums", "known_error": "In our test of r²SCAN on 31 insulators without moments, mostly simple and all bonded in three dimensions, the mean coefficient near 300 K was typically 9% from the measured one, and nine in ten were within 20%, while the seven whose axes were compared, all uniaxial, were typically 1 × 10⁻⁶/K off along an axis and 4 at worst, which a crystal that expands more may exceed."}, "notes": ["The phonons are frozen waves at 3 special wavevectors, in supercells of up to 60 atoms, with the crystal pulled and pushed by up to 0.8%.", "The modes and the stiffness are kept as at 0 K, so above 300 K a real crystal's coefficient usually rises further than these do.", "The full quasi-harmonic approximation, which lets the crystal soften as it swells, tends to overshoot in insulators. Here the full approximation takes each frequency as a straight line in the strain. In our test on seven cubic crystals, a fifth to a third of its rise over the first-order value came from that simplification.", "The listed modes are at the volume of 0 K, and their Grüneisen parameters are for pressure from all sides. A single mode's is less sure than a group's, above all at a low frequency.", "Left out are defects, melting and other changes of phase, and any anharmonicity beyond the modes' shift with strain.", "A mean coefficient is over the directions, and at one temperature unless a range is named. The bulk moduli are Reuss's bound. Those at 0 and 300 K are the static lattice's at those temperatures' volumes, so they have only the softening that comes from swelling. The modes are grouped by frequency, and their Grüneisen parameters are weighted by heat capacity. Those, the thermal pressures and any compliances are at the volume of 0 K with zero-point motion, and the mean coefficient is the thermal pressure over three times the modulus there.", "Wavevectors q are in the reciprocal axes of the conventional cell.", "The vibrations are calculated without spin–orbit coupling, which can shift them with such heavy atoms.", "The remaining notes are on the crystal's structure and ground state.", "With spin–orbit coupling a gap in r²SCAN is usually too narrow, so it needn't be nearer the real one than the gap without."], "caution": "Some of these results are doubtful; see the notes after them.", "structure": {"cell": {"a": 15.994, "b": 7.568, "c": 8.089, "beta": 112.99}, "sites": [["Bi", "8f", 0.18, 0.1536, 0.1505], ["Se", "4e", 0, 0.8911, 0.25], ["Se", "8f", 0.1261, 0.4271, 0.4675], ["O", "8f", 0.0196, 0.2282, 0.9318], ["O", "8f", 0.0927, 0.0121, 0.305], ["O", "8f", 0.1294, 0.3747, 0.2654], ["O", "8f", 0.1914, 0.2711, 0.6112], ["O", "8f", 0.2053, 0.3995, 0.0185]], "relaxed_in": "r²SCAN", "starting_structure": "a measured one from the Crystallography Open Database"}, "values": {"mean_linear_expansion_at_300_K_1e-6_per_K": 12.6, "expansion_by_axis_at_300_K_1e-6_per_K": {"a": 14.0, "b": 10.1, "c": 12.7}, "principal_expansions_at_300_K_1e-6_per_K": [10.1, 12.4, 15.1], "mean_linear_expansion_by_temperature_1e-6_per_K": {"100 K": 9.0, "200 K": 11.6, "300 K": 12.6, "400 K": 13.1, "500 K": 13.3, "700 K": 13.6, "1000 K": 13.8, "1300 K": null}, "mean_linear_expansion_from_300_to_1000_K_1e-6_per_K": 13.5, "fully_quasi_harmonic_expansion_at_300_K_1e-6_per_K": 13.7, "mean_gruneisen_parameter_at_300_K": 0.57, "mean_frequency_by_third_of_the_modes_cm-1": {"lowest": 92, "middle": 273, "highest": 663}, "gruneisen_parameter_by_third_of_the_modes": {"lowest": 0.9, "middle": 0.4, "highest": 0.2}, "part_of_mean_expansion_by_third_of_the_modes_1e-6_per_K": {"lowest": 8.4, "middle": 3.2, "highest": 1.0}, "thermal_pressure_at_300_K_MPa_per_K": 1.2, "zero_point_swelling_percent_of_volume": 0.58, "volume_at_300_K_Å3_per_atom": 15.24, "density_at_300_K_g_per_cm3": 5.92, "static_bulk_modulus_GPa": 33, "bulk_modulus_at_0_K_GPa": 32, "bulk_modulus_at_300_K_GPa": 30, "heat_capacity_at_constant_pressure_at_300_K_J_per_K_mol_atoms": 19.4, "specific_heat_at_300_K_J_per_g_K": 0.356, "calculated_wavevectors": [{"at": "q = (0, 0, 1/2)", "percent_of_zone": 25.0, "modes_as_cm-1_and_gruneisen_parameter": [[37, 1.3], [37, 1.3], [44, -0.6], [44, -0.6], [53, 1.5], [53, 1.5], [56, 1.0], [56, 1.0], [63, -0.5], [63, -0.5], [73, 1.1], [73, 1.1], [77, 1.0], [77, 1.0], [94, 0.8], [94, 0.8], [98, 0.9], [98, 0.9], [113, 1.3], [113, 1.3], [120, 0.7], [120, 0.7], [125, 0.7], [125, 0.7], [137, 0.7], [137, 0.7], [143, 0.8], [143, 0.8], [148, 0.8], [148, 0.8], [153, 1.0], [153, 1.0], [171, 0.56], [171, 0.56], [187, 0.33], [187, 0.33], [187, 0.8], [187, 0.8], [199, 0.6], [199, 0.6], [239, 0.39], [239, 0.39], [251, 0.27], [251, 0.27], [252, 0.61], [252, 0.61], [267, 0.05], [267, 0.05], [283, 0.27], [283, 0.27], [353, 0.29], [353, 0.29], [384, 0.12], [384, 0.12], [388, 0.52], [388, 0.52], [391, 0.03], [391, 0.03], [398, 0.0], [398, 0.0], [404, 0.21], [404, 0.21], [422, 0.46], [422, 0.46], [455, 0.38], [455, 0.38], [467, 0.35], [467, 0.35], [481, 0.35], [481, 0.35], [595, -0.07], [595, -0.07], [639, 0.09], [639, 0.09], [690, 0.01], [690, 0.01], [759, 0.02], [759, 0.02], [805, 0.07], [805, 0.07], [811, 0.1], [811, 0.1], [837, 0.28], [837, 0.28], [849, 0.22], [849, 0.22], [856, 0.17], [856, 0.17], [886, 0.32], [886, 0.32]]}, {"at": "q = (1, 0, 1/2)", "percent_of_zone": 25.0, "modes_as_cm-1_and_gruneisen_parameter": [[37, 1.8], [37, 1.8], [44, 1.1], [44, 1.1], [49, 0.1], [49, 0.1], [55, 1.8], [55, 1.8], [65, 0.1], [65, 0.1], [75, 0.4], [75, 0.4], [79, 0.8], [79, 0.8], [89, 1.5], [89, 1.5], [105, 1.0], [105, 1.0], [113, 1.4], [113, 1.4], [117, 1.1], [117, 1.1], [122, 0.9], [122, 0.9], [136, 0.5], [136, 0.5], [146, -0.3], [146, -0.3], [150, 0.8], [150, 0.8], [156, 0.9], [156, 0.9], [167, 0.8], [167, 0.8], [186, 0.41], [186, 0.41], [193, 0.71], [193, 0.71], [193, 0.85], [193, 0.85], [237, 0.42], [237, 0.42], [250, 0.6], [250, 0.6], [253, 0.18], [253, 0.18], [268, 0.14], [268, 0.14], [283, 0.24], [283, 0.24], [355, 0.33], [355, 0.33], [375, 0.15], [375, 0.15], [378, 0.27], [378, 0.27], [397, 0.17], [397, 0.17], [401, 0.22], [401, 0.22], [405, 0.2], [405, 0.2], [420, 0.29], [420, 0.29], [449, 0.31], [449, 0.31], [466, 0.37], [466, 0.37], [487, 0.41], [487, 0.41], [594, -0.05], [594, -0.05], [642, 0.05], [642, 0.05], [691, 0.03], [691, 0.03], [742, -0.02], [742, -0.02], [805, 0.1], [805, 0.1], [811, 0.04], [811, 0.04], [836, 0.3], [836, 0.3], [846, 0.22], [846, 0.22], [862, 0.32], [862, 0.32], [883, 0.23], [883, 0.23]]}, {"at": "q = (1/2, 1/2, 1/2)", "percent_of_zone": 50.0, "modes_as_cm-1_and_gruneisen_parameter": [[32, -1.5], [33, 1.1], [38, 1.2], [39, 2.3], [49, 1.8], [49, 0.8], [53, 0.8], [55, 1.7], [58, 0.4], [62, 1.1], [69, 1.3], [74, 1.0], [77, 1.5], [82, 1.9], [91, 0.5], [94, 0.6], [98, 1.2], [102, 1.1], [110, 0.9], [111, 1.1], [120, 0.5], [121, 1.1], [128, 0.6], [129, 0.8], [137, 0.9], [140, 0.4], [142, 1.3], [143, 0.7], [148, 1.1], [154, 0.3], [154, 0.6], [161, 0.3], [162, 0.7], [164, 0.8], [182, 0.37], [186, 0.47], [190, 0.95], [195, 0.79], [195, 0.65], [198, 0.66], [237, 0.38], [243, 0.45], [246, 0.57], [253, 0.27], [254, 0.35], [254, 0.28], [263, 0.13], [267, 0.24], [282, 0.24], [283, 0.22], [353, 0.35], [355, 0.33], [373, 0.16], [376, 0.24], [380, 0.22], [392, 0.31], [393, 0.25], [394, 0.14], [400, 0.02], [402, 0.12], [403, 0.35], [407, 0.17], [420, 0.36], [424, 0.44], [446, 0.29], [450, 0.3], [468, 0.34], [470, 0.36], [474, 0.31], [478, 0.32], [614, 0.05], [621, 0.06], [631, 0.15], [634, 0.15], [689, 0.0], [690, 0.02], [737, -0.04], [750, -0.11], [807, 0.07], [807, 0.05], [813, 0.06], [814, 0.14], [837, 0.27], [838, 0.28], [847, 0.25], [850, 0.23], [850, 0.24], [852, 0.27], [878, 0.31], [889, 0.24]]}]}, "measured": ["Measured: volume 14.59 Å³/atom (173 K, diffraction)."], "ground_state": {"method": "r²SCAN", "program": "dft", "energy_above_hull_meV_per_atom": 0, "magnetic_order": "none"}, "notes_on_the_results": {"notes": ["As a check, a set that samples the zone more coarsely (one special wavevector, in a supercell of 60 atoms) gives a mean coefficient of 12.9 × 10⁻⁶/K and a mean Grüneisen parameter of 0.59, both at 300 K. In one direction the two sets' coefficients differ by up to 2.4 × 10⁻⁶/K. Both sets were chosen from the lattice alone, since none of the learned potentials could guide the choice.", "By 1300 K its length in one direction has changed by over 1.7%, beyond which this first-order theory isn't trusted. At face value, and if the crystal stays solid, its mean coefficient is 13.9 × 10⁻⁶/K at 1300 K, which isn't counted as a result.", "In the coarser set of wavevectors, the Grüneisen parameters of the groups of modes differ by up to 0.05, and their mean frequencies by up to 1%.", "Modes with a negative Grüneisen parameter cancel 4% of what the rest adds to the mean coefficient. In the coarser set that share is 2%.", "In so low a symmetry the expansion's principal directions needn't be the cell's axes. That of the lowest coefficient lies at 90° to a, 0° to b and 90° to c, and that of the highest at 40° to a, 90° to b and 73° to c. At the rate that holds at 300 K, β changes by −0.12° for each 1000 K.", "In DFT the crystal has no imaginary mode at the wavevectors that were calculated for these numbers, at the volume that it has at rest. But in the learned potentials PET-OMAD, PET-MAD and PET-OMat, which relax the structure in place of DFT, the crystal has imaginary modes of 26i, 26i and 21i cm⁻¹ at rest or under a slight strain. None of the distortions that DFT tried, which a separate search in learned potentials chose and which were frozen in with nothing relaxed, lowers its energy by as much as 0.3 meV per atom. If it has a very soft mode after all, so few wavevectors miss what that adds.", "A separate calculation of its harmonic spectrum, by frozen waves, found no imaginary mode at its own wavevectors.", "The remaining notes are on the crystal's structure and ground state.", "The ground state's band edges weren't searched for again with spin–orbit coupling, so its gap with that may be too wide.", "Without spin–orbit coupling, a wide gap in r²SCAN of an oxide of Bi is typically within about 10% of the measured edge of absorption."]}, "run_times": {"this_property": ["The learned potential PET-OMAD, relaxation, and quasi-harmonic phonons in supercells (30-atom unit cell): 4.9 min on 16 vCPUs (AMD EPYC).", "The learned potential PET-MAD, relaxation, and quasi-harmonic phonons in supercells (30-atom unit cell): 8.5 min on 16 vCPUs (AMD EPYC).", "The learned potential PET-OMat, relaxation, and quasi-harmonic phonons in supercells (30-atom unit cell): 5.4 min on 16 vCPUs (AMD EPYC).", "The learned potential PET-MAD, search for soft phonons and shears in small supercells, with nothing relaxed (30-atom unit cell, 6 irreducible q-points): 1.9 min on 4 vCPUs (AMD EPYC).", "The learned potential PET-OMat, search for soft phonons and shears in small supercells, with nothing relaxed (30-atom unit cell, 6 irreducible q-points): 86 s on 4 vCPUs (AMD EPYC).", "r²SCAN single point, 1005 runs: from 9 s (30 atoms, 60 k-points) to 1.7 min (60 atoms, 12 k-points) on 16 vCPUs, summing to 9.1 h.", "Together these used 151 vCPU-hours."]}}